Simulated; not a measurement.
{"formula": "Ca2PdCu3Ga4", "space_group": "P-4m2", "property": "relaxed structure and formation energy", "method": {"name": "r²SCAN", "program": "dft", "known_error": "On alloys and other crystals with few anions or none in our tests, it missed measured formation enthalpies by 0.05 eV per atom and volumes by 1.5% on average. Its competing phases and elements may have used any of our builds. Put on one zero, their energies agreed within 0.13 meV per atom in nine of ten, but about one magnetic run in fifty ended in another state."}, "notes": ["A learned potential took the relaxation's first steps, and DFT finished it. No distortion of lower symmetry was looked for, except any that an order of spins or orbitals brings, so the crystal may be unstable against one.", "The hull is built from a list of measured and predicted phases of these elements, in the same method. Most of those were relaxed by a learned potential and then loosely by DFT, which in a few left the potential's cell as it was.", "In our tests the cohesive energies of 22 transition metals missed by 0.4 eV per atom on average, and a compound carries its elements' errors in proportion.", "The states at the Fermi level are averaged over about 0.1 eV.", "A label such as Cu1 counts that element's sites, in the structure's order.", "The formation energy is relative to fcc Ca, fcc Pd (ferromagnetic in r²SCAN, unlike the real metal; the moments lower that metal by about 10 meV per Pd atom), fcc Cu and α-Ga.", "Our list of phases has no other structure of this formula, so none was compared."], "structure": {"cell": {"a": 4.12, "c": 10.426}, "sites": [["Ca", "2g", 0, 0.5, 0.2546], ["Pd", "1a", 0, 0, 0], ["Cu", "1b", 0.5, 0.5, 0], ["Cu", "2g", 0, 0.5, 0.6336], ["Ga", "1c", 0.5, 0.5, 0.5], ["Ga", "1d", 0, 0, 0.5], ["Ga", "2g", 0, 0.5, 0.8672]], "relaxed_in": "r²SCAN", "before_relaxation": {"source": "a calculated one from the Alexandria database", "space_group": "P-4m2", "cell": {"a": 4.145, "c": 10.638}, "sites": [["Ca", "2g", 0, 0.5, 0.2554], ["Pd", "1a", 0, 0, 0], ["Cu", "1b", 0.5, 0.5, 0], ["Cu", "2g", 0, 0.5, 0.6345], ["Ga", "1c", 0.5, 0.5, 0.5], ["Ga", "1d", 0, 0, 0.5], ["Ga", "2g", 0, 0.5, 0.8645]]}}, "values": {"formation_energy_eV_per_atom": -0.441, "energy_above_hull_meV_per_atom": 25, "cohesive_energy_eV_per_atom": 3.57, "band_gap_eV": 0.0, "states_at_fermi_level_per_eV_per_atom": 0.42, "unenhanced_sommerfeld_coefficient_mJ_per_K2_per_mol_of_atoms": 1.0, "density_g_per_cm3": 6.16, "volume_Å3_per_atom": 17.7, "magnetic_order": "none", "dimensions_of_bonding": 3, "is_polar": false, "nearest_neighbours_Å": {"Cu–Ga": 2.44, "Pd–Ga": 2.48, "Ca–Cu": 3.14}, "neighbours": {"Ca": "6 Cu (4 at 3.14 and 2 at 3.36 Å), 8 Ga (4 at 3.18 and 4 at 3.28 Å) and 2 Pd at 3.36 Å", "Pd": "4 Ga at 2.48 Å, 4 Cu at 2.91 Å and 4 Ca at 3.36 Å [distorted cuboctahedron]", "Cu1": "4 Ga at 2.48 Å, 4 Pd at 2.91 Å and 4 Ca at 3.36 Å [distorted cuboctahedron]", "Cu2": "5 Ga (1 at 2.44 and 4 at 2.49 Å) and 4 Ca at 3.14 Å", "Ga1 and Ga2": "4 Cu at 2.49 Å, 4 Ga at 2.91 Å and 4 Ca at 3.28 Å [distorted cuboctahedron]", "Ga3": "3 Cu (1 at 2.44 and 2 at 2.48 Å), 2 Pd at 2.48 Å and 4 Ca at 3.18 Å"}, "lowest_mixture_of_other_formulas": [{"formula": "CaCu9Ga4", "space_group": "I4/mcm", "share_of_atoms": 0.467, "formation_energy_eV_per_atom": -0.201, "structure_is_from": "Alexandria"}, {"formula": "Ca2PdGa3", "space_group": "Cm", "share_of_atoms": 0.4, "formation_energy_eV_per_atom": -0.694, "structure_is_from": "Alexandria"}, {"formula": "CaGa2", "space_group": "P6_3/mmc", "share_of_atoms": 0.067, "formation_energy_eV_per_atom": -0.601, "structure_is_from": "the Materials Project"}, {"formula": "CaPd3Ga2", "space_group": "Imma", "share_of_atoms": 0.067, "formation_energy_eV_per_atom": -0.818, "structure_is_from": "our own calculations"}], "energy_above_that_mixture_meV_per_atom": 25}, "notes_on_the_results": {"notes": ["No lower state came from starting with parallel spins."]}, "run_times": {"relaxation_and_ground_state": ["The learned potential PET-MAD, first guess at the structure, which DFT may not use (10 atoms): 11 s on 4 vCPUs (AMD EPYC).", "r²SCAN single point, 5 runs (10 atoms): from 12 s (196 k-points, light settings) to 21 s (196 k-points, spin-polarised, light settings) on 4 vCPUs (AMD EPYC), summing to 92 s.", "r²SCAN relaxation, 2 runs (10 atoms): 14 s (256 k-points, 6 steps) and 18 s (486 k-points, 5 steps) on 16 vCPUs (AMD EPYC).", "r²SCAN single point with band energies (10 atoms, 256 k-points, bands at 126 k-points): 17 s on 16 vCPUs (AMD EPYC).", "Together these used 20 vCPU-minutes."]}}